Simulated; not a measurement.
{"formula": "SiO2", "space_group": "Fm-3m", "property": "effective masses", "method": {"name": "r²SCAN without spin–orbit coupling or phonons, as the bare bands' conductivity masses, averaged over each edge's carriers at 300 K", "program": "The DFT code and BoltzTraP2 26.3.1", "known_error": "We have no test on bands as narrow as its holes', whose masses depend strongly on the functional, and whose real carriers often hop as small polarons, while in our tests the electrons' masses of 12 semiconductors were 8% off HSE06's."}, "notes": ["The distance to the next band is the least at one k-point, among the states within 0.1 eV of the edge.", "A density-of-states mass gives the effective density of states at 300 K, and can lie under the conductivity mass where a band isn't parabolic.", "Values are capped at 50 mₑ. A heavier mass is only rough, and the interpolation's noise can make it far too light.", "The remaining notes are on the crystal's structure and ground state.", "The gap in r²SCAN is typically 20 to 30% too narrow, by our tests."], "caution": "The crystal's structure or ground state is in some doubt; see the notes after the results.", "structure": {"cell": {"a": 13.583}, "sites": [["Si", "8c", 0.25, 0.25, 0.25], ["Si", "32f", 0.1142, 0.1142, 0.1142], ["O", "32f", 0.1819, 0.1819, 0.1819], ["O", "48h", 0, 0.1375, 0.1375]], "relaxed_in": "r²SCAN", "starting_structure": "a calculated one from the Alexandria database"}, "values": {"electron_mass_mₑ": 0.71, "electron_density_of_states_mass_mₑ": 0.7, "effective_density_of_conduction_states_at_300_K_per_cm3": 1.5e+19, "conduction_bottom_at": "Γ", "distance_to_the_next_conduction_band_eV": 1.58, "hole_mass_mₑ": "over 50", "hole_density_of_states_mass_mₑ": 23, "effective_density_of_valence_states_at_300_K_per_cm3": 2.8e+21, "valence_top_at": "Γ", "distance_to_the_next_valence_band_eV": 0.08}, "measured": ["Measured on SiO2 (amorphous): electron mass 0.5 m_e (film, tunnelling effective mass, thermally grown thin oxide, Fowler-Nordheim tunnelling)."], "ground_state": {"method": "r²SCAN", "program": "dft", "energy_above_hull_meV_per_atom": 25, "magnetic_order": "none"}, "notes_on_the_results": {"notes": ["Holes, whose edge lies at Γ: 630 mₑ in all directions. Their density-of-states mass, with all bands and valleys, is 22.9 mₑ. At the edge's own wavevector, the next band lies 0.08 eV lower. Among the states within 0.1 eV of the edge, that vertical distance is no smaller.", "The remaining notes are on the crystal's structure and ground state.", "The crystal lies 25 meV per atom above another structure of this formula, a measured one (COD 9005017) in space group P3_221."]}, "run_times": {"this_property": ["r²SCAN single point with band energies (30 atoms, 16 k-points, bands at 10 k-points): 10 s on 4 vCPUs (AMD EPYC).", "r²SCAN single point with band energies, 4 runs (30 atoms, 16 k-points): from 10 s (bands at 24 k-points) to 78 s (bands at 320 k-points) on 16 vCPUs, summing to 2.8 min.", "BoltzTraP2, band interpolation and Boltzmann transport (30 atoms, 7 bands, 59 irreducible k-points): 5 s on 4 vCPUs (AMD EPYC).", "Together these used 45 vCPU-minutes."]}}